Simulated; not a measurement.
{"formula": "MnSnF6", "space_group": "R-3", "property": "refractive index and optical absorption", "method": {"name": "r²SCAN+U by independent particles, moved to HSE06's gap, without excitons, local fields, phonons or spin–orbit coupling", "program": "dft", "known_error": "We have no test on magnets, and in our tests on 54 other crystals with direct gaps over 1.2 eV, it missed the refractive index measured below the gap by 3% on average."}, "notes": ["In a magnet one shift for all transitions is crude, and those within an ion's own shell, which colour many such crystals, are missing.", "The onsets share the error of HSE06's gap. We have no test on such salts of divalent manganese, and in our tests on ten ionic halides without moments, to which it gave 4 to 6 eV, HSE06 was 1.1 to 2.6 eV narrower than the measured band gap.", "The remaining notes are on the crystal's structure and ground state.", "In our tests on five chlorides and bromides, the gap in r²SCAN with a U was up to 1.5 eV too narrow. We have tested no fluoride, whose gap may be several eV too narrow.", "r²SCAN+U can choose the wrong magnetic order, or give one to a crystal that really has none."], "caution": "Some of these results are doubtful; see the notes after them.", "structure": {"cell": {"a": 5.292, "c": 14.322}, "sites": [["Mn", "3a", 0, 0, 0], ["Sn", "3b", 0, 0, 0.5], ["F", "18f", 0.0119, 0.3845, 0.2468]], "relaxed_in": "r²SCAN+U (U = 1.7 eV on Mn)", "starting_structure": "a calculated one from the Open Quantum Materials Database"}, "values": {"refractive_index_at_long_wavelengths": 1.47, "electronic_permittivity": 2.15, "refractive_index_at_589_nm": 1.48, "birefringence_at_long_wavelengths": 0.007, "birefringence_at_589_nm": 0.007, "abbe_number": 52, "onset_of_direct_absorption_at_1_per_μm_eV": 4.67, "onset_above_band_gap_eV": 0.6, "onset_of_direct_absorption_at_10_per_μm_eV": 5.56, "direct_absorption_at_589_nm_per_μm": 0, "efficiency_of_an_ideal_solar_cell_0.5_μm_thick_by_direct_absorption_percent": 0.0}, "ground_state": {"method": "r²SCAN+U", "program": "dft", "energy_above_hull_meV_per_atom": 0, "magnetic_order": "antiferromagnetic"}, "notes_on_the_results": {"notes": ["Every transition is moved up by 1.07 eV, which makes the least direct gap 4.07 eV, as in HSE06. That is also its band gap.", "The transition across r²SCAN+U's least direct gap is forbidden or nearly so: its Kane energy 2|p|²/m is under 0.01 eV. No transition at that point up to 3.0 eV higher has a mean Kane energy of 1 eV.", "Direct absorption that is under 1 per μm, but can still matter in a thick piece, begins at the least direct gap of 4.07 eV.", "Some polarisation reaches 1 per μm at 4.59 eV, and at 4.78 eV all of them do, a spread of 0.19 eV. By axis, it is first reached at 4.69 eV across c and 4.64 eV along c.", "Up to 11 eV, the mean ε₂, smoothed by 0.1 eV, has peaks of 0.99 at 5.8 eV and 1.2 at 9.0 eV.", "The order of its spins splits polarisations that the given structure makes alike, so the spread of the onsets is unsure, and the birefringence may owe something to that order.", "The remaining notes are on the crystal's structure and ground state.", "The crystal's relaxation began in space group P-1 with 8 atoms in the primitive cell, and ended within 0.03 Å of the higher symmetry of space group R-3."]}, "run_times": {"this_property": ["HSE06 single point with band energies (16 atoms, 36 k-points, bands at 6 k-points, spin-polarised): 38 s on 16 vCPUs (AMD EPYC).", "r²SCAN+U single point with independent-particle optics (16 atoms, 200 k-points, 131 bands, k·p interpolation between the k-points, spin-polarised): 1.7 min on 16 vCPUs (AMD EPYC).", "r²SCAN+U single point with independent-particle optics (16 atoms, 200 k-points, 1 k-point for the optics, 36 empty bands, spin-polarised): 80 s on 16 vCPUs (AMD EPYC).", "Together these used 59 vCPU-minutes."]}}